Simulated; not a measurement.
{"formula": "KLiU2S4", "space_group": "Cmcm", "property": "band gap", "method": {"name": "HSE06, without phonons or spin–orbit coupling", "program": "dft", "known_error": "We have no test on such magnets, and in our tests on four magnetic dioxides of actinides HSE06 missed the measured gap by 0.3 eV on average."}, "notes": ["HSE06 with spin–orbit coupling isn't set up here for magnets.", "Spin–orbit coupling, which is left out, splits a partly filled f shell, and may change this gap markedly.", "Coordinates of k are in the reciprocal axes of the conventional cell.", "The remaining notes are on the crystal's structure and ground state.", "A partly filled 5f shell has several states in r²SCAN, and a calculation can end in one that is up to 0.1 eV per atom above the lowest, with another gap and another ranking of the magnetic orders.", "The ground state's moments on uranium are the spins alone, without the orbital moments that spin–orbit coupling brings. The real moments on uranium, and their order, may be quite different, or they may vanish.", "r²SCAN puts the filled 5f levels of uranium too high and the empty ones too low, so the real gap may be much wider than r²SCAN's.", "r²SCAN can choose the wrong magnetic order, or give one to a crystal that really has none."], "caution": "The crystal's structure or ground state is in some doubt; see the notes after the results.", "values": {"band_gap_eV": 0.68, "gap_type": "direct", "valence_top_at": "zone-boundary point k = (0, 1, 0)", "conduction_bottom_at": "zone-boundary point k = (0, 1, 0)", "least_direct_gap_eV": 0.68, "band_gap_with_spin_orbit_eV": null}, "structure": {"cell": {"a": 4.071, "b": 13.721, "c": 14.134}, "sites": [["K", "4c", 0, 0.1075, 0.25], ["Li", "4c", 0, 0.8345, 0.25], ["U", "8f", 0, 0.3686, 0.0594], ["S", "4a", 0, 0, 0], ["S", "4c", 0, 0.4266, 0.25], ["S", "8f", 0, 0.2621, 0.61]], "relaxed_in": "r²SCAN", "starting_structure": "a calculated one from the Alexandria database"}, "ground_state": {"method": "r²SCAN", "program": "dft", "energy_above_hull_meV_per_atom": 9, "band_gap_eV": 0.06, "band_gap_with_spin_orbit_eV": 0.0, "magnetic_order": "ferromagnetic", "kind_of_order_is_decided_in_this_method": false}, "notes_on_the_results": {"notes": ["Both edges belong to the majority spin.", "The remaining notes are on the crystal's structure and ground state.", "The magnetic order is undecided, since the lowest states are too close to rank with confidence."]}, "run_times": {"this_property": ["HSE06 single point with band energies, 3 runs (16 atoms, 24 k-points, spin-polarised): from 9.1 min to 26 min (both of those: bands at 3 k-points) on 16 vCPUs (Intel Xeon), summing to 57 min.", "PBEsol+U single point, 2 runs (16 atoms, 12 k-points, spin-polarised): 41 to 99 s each on 4 vCPUs (Intel Xeon).", "PBEsol+U search for the lowest filling of the orbitals (16 atoms, 12 k-points, spin-polarised, light settings): 89 s on 4 vCPUs (Intel Xeon).", "Together these used 15 vCPU-hours."]}}